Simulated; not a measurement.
{"formula": "CmPt2", "space_group": "Fd-3m", "property": "optical response and colour of a metal", "method": {"name": "r²SCAN", "program": "dft", "known_error": "In our tests on 21 metals, its reflectance near 633 nm missed the measured one by 4 percentage points in the median, but by 19 to 28 in copper, TiN and AuAl₂, and in an earlier test by 38 in VN."}, "notes": ["The spectrum is that of independent particles, without local fields or spin–orbit coupling. The free electrons' damping isn't calculated, but taken as 0.1 eV. The transitions between bands are smeared by 0.1 eV, and their lifetimes, which would smooth peaks and dips, are left out.", "A reflectance is a flat surface's at normal incidence, and the colour is that of its mirror reflection in daylight. They and ε are means over polarisations. The film is free-standing and has that mean ε, and the sunlight is AM1.5G. The sphere is far smaller than the wavelength, and a value for a range is a mean over photon energy. The dip is the lowest clear local minimum from 390 to 750 nm, and its place is only rough.", "The lowest plasmon is taken as the first energy at which ε₁ rises through zero with an ε₂ under 2, or under 5 if that zero is sharp. The strongest peak of energy loss can lie far higher. Over 8 eV ε₁ often grazes zero, so the plasmon can be many eV wide, and another zero could have counted. Its energy hasn't been tested against measurement.", "The remaining notes are on the crystal's structure and ground state.", "Nearly all the compounds of Cm from which the hull is built are copies of like elements' compounds, so a missing competing phase is likelier than usual.", "r²SCAN can choose the wrong magnetic order in a metal."], "caution": "Some of these results are doubtful; see the notes after them.", "values": {"unscreened_plasma_energy_of_free_electrons_eV": 3.14, "least_unscreened_plasma_energy_over_polarisations_eV": 3.01, "lowest_plasmon_eV": 13.71, "interband_onset_eV": null, "reflectance_percent": {"450 nm": 58, "550 nm": 53, "633 nm": 57, "650 nm": 57}, "permittivity_at_633_nm": {"ε1": 4.4, "ε2": 29}, "dip_in_reflectance": {"wavelength_nm": 510, "reflectance_percent": 51}, "interband_ε2": {"0.5 eV": 47, "0.75 eV": 59, "1 eV": 39, "1.25 eV": 31, "1.5 eV": 23, "2 eV": 28, "3 eV": 22, "5 eV": 7.3}, "colour_CIELAB": {"L*": 79, "a*": 5, "b*": -3, "C*": 6}, "sunlight_absorbed_by_an_opaque_piece_percent": 42, "daylight_through_a_10_nm_film_percent": 19, "absorption_of_a_small_sphere_in_water_um2_per_um3": {"400 to 700 nm": 10, "700 to 1350 nm": 4.4}, "mean_interband_ε2_from_800_to_2500_nm": 40}, "structure": {"origin_choice": 2, "cell": {"a": 7.706}, "sites": [["Cm", "8a", 0.125, 0.125, 0.125], ["Pt", "16d", 0.5, 0.5, 0.5]], "relaxed_in": "r²SCAN", "starting_structure": "a measured one from the Crystallography Open Database"}, "ground_state": {"method": "r²SCAN", "program": "dft", "energy_above_hull_meV_per_atom": 0, "magnetic_order": "antiferromagnetic"}, "notes_on_the_results": {"notes": ["The free electrons' plasma energy is 3.14 eV (3.2 at 35° from c, 3.2 at 44° from a and 3.0 at 55° from b). The mean ε₁ first rises through zero at 0.42 eV, but with an ε₂ of 55 that is too damped to count as a plasmon. The lowest zero that is sharp, or has little loss, is the plasmon at 13.71 eV.", "Up to 8 eV, the mean ε₂ of the transitions between bands has a local peak of 58 at 0.7 eV. It is already over 1 at 0.3 eV, the lowest energy that is looked at, so no onset is given. A clear window, in which it stays under 1 just above the plasmon, is looked for only where the plasmon lies under 5 eV.", "The absorption of a small sphere of it in water has no strong, clear peak between 0.5 and 5 eV, but rises to 71 μm² per μm³ by 5 eV. The sphere's plasmon needs ε₁ near −3.5 and a small ε₂.", "From 7.41 eV to 7.84 eV, ε₁ is negative for one polarisation and positive for another. But to count as hyperbolic it has to be larger in size than ε₂ in both, and no such range is 0.05 eV wide. Within that stretch it comes nearest at 7.51 eV, where ε is −0.20 + 5.4i at 38° from a and 0.18 + 5.1i at 55° from a.", "These are the figures of the magnetic order that is given, and can change much with that order. The plasma energy and colour can be far off if the moments are false. Correlation, which makes the electrons of a narrow f band heavier, is left out, so the real plasma energies are probably lower. Its magnetic order, with its orbitals, has less symmetry than the structure, and so adds to any difference between polarisations. Domains, or warmth, would average that part out. r²SCAN misplaces the f levels of Cm, so the transitions from or to them are unreliable."]}, "run_times": {"this_property": ["r²SCAN single point with independent-particle optics (12 atoms, 512 k-points, 155 empty bands, spin-polarised): 71 min on 16 vCPUs (Intel Xeon)."]}}